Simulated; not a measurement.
{"formula": "Lu2ZrO5", "space_group": "Cmcm", "property": "point defect", "of": {"defect": "Nb on Zr's site"}, "method": {"name": "HSE06 supercell at one k-point, with the atoms held where r²SCAN left them after a search in PBEsol, and corrected for its size", "program": "VASP 6.6.1, with our DFT code for the band gap and the permittivities, and pydefect 0.10.1 for the correction"}, "notes": ["Charges from +1 to −3 were calculated, in a supercell of 80 atoms whose images lie 10.8 Å apart. There, at one mean-value k-point, away from Γ, VASP relaxed 22 defect structures with PBEsol, and then, with r²SCAN, the best at each charge that the defect held. A relaxation stops, often at its first step in the second functional, once it is predicted to gain under 4 meV more in the first or 8 meV in the second, and that gain is counted. One that runs out of steps may have up to 50 meV left. The size correction (after Kumagai and Oba) uses a static permittivity of 9.3 to 15.4 by axis.", "VASP then ran HSE06 on five of the defect's structures and on the perfect cell, with the atoms held. Those are the states that were stable in r²SCAN or might become so, with any other spin that lay lowest in PBEsol but that neither of the two could hold, and the hybrid hasn't tested any other charge. The valence-band top is the perfect cell's highest level, moved by r²SCAN's step from its k-point to the true top, and the gap of 5.8 eV is HSE06's by our DFT code.", "Where Nb has a partly filled d or f shell, its levels are less sure, since its structures and spins come from semilocal functionals, and a hybrid too can misplace such a shell.", "Each charge's spin was chosen at a k-point that splits degenerate levels, and in PBEsol unless another came close there, so a higher one may be the true one. Only the nearest neighbours are listed, so longer bonds may be left out.", "The remaining notes are on the crystal's structure and ground state.", "The gap in r²SCAN is typically 20 to 30% too narrow, by our tests."], "caution": "Some of these results are doubtful; see the notes after them.", "values": {"host_band_gap_eV": 5.8, "stable_charges": [1, 0, -1], "transition_levels": [{"charges": "+1/0", "above_valence_band_eV": 3.96, "below_conduction_band_eV": 1.83}, {"charges": "0/-1", "above_valence_band_eV": 4.9, "below_conduction_band_eV": 0.9}]}, "structure": {"cell": {"a": 4.059, "b": 10.937, "c": 10.772}, "sites": [["Lu", "8f", 0, 0.1397, 0.0641], ["Zr", "4c", 0, 0.8201, 0.25], ["O", "4c", 0, 0.2556, 0.25], ["O", "8f", 0, 0.0481, 0.6182], ["O", "8f", 0, 0.2948, 0.5828]], "relaxed_in": "r²SCAN", "starting_structure": "a calculated one, made by putting other elements into a structure from the Materials Project or the Crystallography Open Database and relaxing it with the learned potential PET-OMat"}, "ground_state": {"method": "r²SCAN", "program": "our DFT code", "energy_above_hull_meV_per_atom": 37, "magnetic_order": "none"}, "notes_on_the_results": {"notes": ["As the Fermi level rises through the gap, the defect's charge goes from +1 to 0, then −1. (+1/0) lies 3.96 eV above the valence-band top and 1.83 eV below the conduction-band bottom. (0/−1) lies 4.90 eV above the valence-band top and 0.90 eV below the conduction-band bottom.", "Counting from the valence-band top, the study from r²SCAN's energies, in the same gap, has (+1/0) at 4.08 eV; (0/−1) at 4.87 eV; (−1/−3) at 5.68 eV.", "At a charge of +1, it has 6 O at 1.93 to 2.13 Å, where Zr had 6 O at 2.02 to 2.20 Å. At a charge of 0, with one unpaired electron and 91% of the atoms' spin on one Nb, it has 6 O at 1.99 to 2.17 Å, where Zr had 6 O at 2.02 to 2.20 Å. At a charge of −1, with two unpaired electrons and 91% of the atoms' spin on one Nb, it has 6 O at 2.08 to 2.30 Å, where Zr had 6 O at 2.02 to 2.20 Å.", "In r²SCAN another spin lay about as low at a charge of −3. The hybrid may not have been run with that spin, so such a charge may be more stable than it seems here.", "HSE06 often makes so wide a gap too narrow, by a few tenths of an eV or, in the widest, by over 2 eV, so levels may lie further from one edge or both than is given, and one just inside the true gap may be missed."], "on_the_method": {"known_error": "Twenty donors' levels were 0.13 eV from measured ones on average, but the eight deeper than 0.1 eV were 0.3 off and the worst 1.2."}}, "run_times": {"this_property": ["Our DFT code, r²SCAN single point (16 atoms, 48 k-points): 6 s on 4 vCPUs (AMD EPYC 9R45).", "Our DFT code, HSE06 single point with band energies (16 atoms, 24 k-points, bands at 3 k-points): 78 s on 16 vCPUs (AMD EPYC).", "Our DFT code, r²SCAN single point with band energies (16 atoms, 96 k-points, bands at 4 k-points): 17 s on 4 vCPUs (AMD EPYC).", "Our DFT code, r²SCAN DFPT Γ-point phonons, permittivity and Born charges with their ground state (16 atoms, 48 k-points, further k-points of its own for the field's response): 3.4 min on 4 vCPUs (Intel Xeon Platinum 8488C).", "pydefect, finite-size charge corrections, 29 runs: 2 to 3 s each on 4 vCPUs (AMD EPYC), summing to 74 s.", "Its runs, timed or not, include those on the perfect crystal, and the semilocal search for the defect's structures."]}}